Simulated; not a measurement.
{"formula": "Li(H2SeO3)(HSeO3)", "space_group": "Pc", "property": "the gap, split-off energies, and Rashba and valley splittings of an insulator", "method": {"name": "a study of the band edges with spin–orbit coupling, starting from the crystal as relaxed in r²SCAN", "program": "dft", "settings": {"functional": "r2SCAN"}, "run_in": "r²SCAN with spin–orbit coupling", "as_run": ["The DFT code calculated the crystal again in r²SCAN with spin–orbit coupling, self-consistently and with no atom moved."], "in_general": "The DFT code finds the band edges self-consistently with spin–orbit coupling, on the ground state's structure. A Rashba or other linear coefficient is half the slope at which the spins' branches part, from where time reversal joins them. In r²SCAN, split-off energies lie typically 5% under the measurements in Carrier and Wei (arXiv:cond-mat/0403409). One giant Rashba splitting matches Sakano's photoemission (arXiv:1205.3005). The gaps are too narrow. The DFT code gives the levels and spins. Our own scripts take their differences and slopes, and take the crystal field out of a split-off energy by Hopfield's model."}, "notes": ["The DFT code calculated the crystal again in r²SCAN with spin–orbit coupling, self-consistently and with no atom moved."], "values": {"band_gap_with_spin–orbit_coupling_in_r²SCAN_in_eV": 4.79, "split-off_energy_of_the_valence_edge_in_r²SCAN_in_eV": null, "spin_splitting_at_the_valence_edge_in_r²SCAN_in_meV": 0, "linear_coefficient_of_the_valence_edge's_spin_splitting_in_r²SCAN_in_eV_Å": 0.01, "share_of_Rashba's_pattern_in_the_valence_edge's_spins_in_r²SCAN_in_%": 0, "share_of_the_valence_edge's_spins_on_one_axis_in_r²SCAN_in_%": null, "overall_share_of_the_valence_edge's_spins_on_one_axis_in_r²SCAN_in_%": null, "split-off_energy_of_the_conduction_edge_in_r²SCAN_in_eV": null, "spin_splitting_at_the_conduction_edge_in_r²SCAN_in_meV": 7, "linear_coefficient_of_the_conduction_edge's_spin_splitting_in_r²SCAN_in_eV_Å": 0.09, "share_of_Rashba's_pattern_in_the_conduction_edge's_spins_in_r²SCAN_in_%": 96, "share_of_the_conduction_edge's_spins_on_one_axis_in_r²SCAN_in_%": 59, "overall_share_of_the_conduction_edge's_spins_on_one_axis_in_r²SCAN_in_%": 59, "valley_splitting_of_the_valence_edge_in_r²SCAN_in_meV": 0}, "structure": {"cell": {"a": 5.46, "b": 7.935, "c": 7.137, "beta": 122.91}, "sites": [["Li", "2a", 0, 0.2395, 0], ["H", "2a", 0.0072, 0.392, 0.6063], ["H", "2a", 0.4996, 0.2269, 0.5605], ["H", "2a", 0.9039, 0.1485, 0.3317], ["Se", "2a", 0.33, 0.1008, 0.7752], ["Se", "2a", 0.6149, 0.3935, 0.2282], ["O", "2a", 0.0764, 0.0247, 0.5226], ["O", "2a", 0.171, 0.2724, 0.8038], ["O", "2a", 0.4164, 0.2904, 0.3009], ["O", "2a", 0.5792, 0.2045, 0.7204], ["O", "2a", 0.8094, 0.2291, 0.1973], ["O", "2a", 0.9015, 0.4801, 0.4811]], "relaxed_in": "r²SCAN", "starting_structure": "a measured one, of the deuterated compound, from the Crystallography Open Database"}, "notes_on_the_results": {"notes": ["Band gap with the coupling: 4.79 eV, indirect, from the zone-boundary point k = (0.5, 0, 0) to a point near k = (0.5, 0.5, −0.04), against 4.80 eV without it. Here k is in the reciprocal axes of the conventional cell.", "Without the coupling, neither edge is a threefold level that lies clear of the other bands, so no split-off energy is given.", "Spins at the valence edge: the band's two branches lie within 1 meV of each other. Near the zone-boundary point k = (0.5, 0, 0) they have no splitting that is linear in k, or one with a coefficient under 0.05 eV Å. The fit gives about 0.005, which is too small for this tool to resolve.", "Spins at the conduction edge: the band's two branches lie 7.4 meV apart. The edge lies 0.044 Å⁻¹ from the zone-boundary point k = (0.5, 0.5, 0), where time reversal makes them meet, and 1.4 meV lower than the band there. Near that point they part by 2αk, with a linear coefficient α of 0.09 eV Å roughly along [2 0 3], 0.07 along [0 1 0], and next to nothing at right angles to both. The spins circle round the point at right angles to k, in Rashba's pattern. Their component along any one axis makes up at most 59% of their squared length, with each direction of k weighted by its splitting squared. Rashba's pattern makes up 96% of the spins' squared length, with the same weights."]}, "run_times": {"this_calculation": ["r²SCAN+SOC single point with band energies (24 atoms, 40 k-points, with a search for the band edges over many further k-points): 83 s on 16 vCPUs (Intel Xeon)."]}}